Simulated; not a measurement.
{"formula": "LaRhO3", "space_group": "Pnma", "property": "large polarons", "method": {"name": "r²SCAN, by Fröhlich's model and Feynman's solution of it, from the band masses, the Born charges and the vibrations at Γ", "program": "dft", "known_error": "In our tests on six simple semiconductors and halides, the electrons' coupling lay within 20% of the value that follows from measurements in five (listed by Devreese, arXiv:cond-mat/0004497) and was half of it in CuCl (whose measured phonon we took from memory), and holes, edges of d or f bands and compounds of Pb, Bi or Po weren't tested."}, "notes": ["Masses are in electron masses, at the polar phonons' energy from each band edge, and α is the Fröhlich coupling. The model leaves out short-range forces, which can trap a carrier whatever its α.", "Here k is in the reciprocal vectors of the cell that is given."], "caution": "Some of these results are doubtful; see the notes after them.", "structure": {"cell": {"a": 5.751, "b": 7.904, "c": 5.516}, "sites": [["La", "4c", 0.0616, 0.25, 0.4843], ["Rh", "4a", 0, 0, 0], ["O", "4c", 0.4759, 0.25, 0.5966], ["O", "8d", 0.2004, 0.5493, 0.6951]], "relaxed_in": "r²SCAN", "starting_structure": "a measured one from the Crystallography Open Database"}, "values": {"electron_frohlich_coupling": 1.83, "electron_polaron_binding_meV": 79, "electron_polaron_mass_m_e": 3.2, "hole_frohlich_coupling": 1.44, "hole_polaron_binding_meV": 62, "hole_polaron_mass_m_e": 2.5, "mean_longitudinal_polar_phonon_meV": 42}, "ground_state": {"method": "r²SCAN", "program": "dft", "energy_above_hull_meV_per_atom": 0, "magnetic_order": "none"}, "notes_on_the_results": {"notes": ["ε∞ is 9.74 and ε₀ is 21.1, and 1/ε∞ − 1/ε₀, as a mean over directions, is 0.0552. The longitudinal polar modes that screen most lie between 21 and 75 meV. One mean stands for them only roughly.", "Electrons, at Γ: the conductivity mass is 2.1, and α uses ⟨√m⟩² = 3.1, over 2 bands. Summed over the polar modes, α is 1.83, and with a mean phonon of 42 meV the length √(ħ/2mω) is 5.4 Å. The polaron is bound by 79.3 meV, and its mass is 3.2. With the band's anisotropy, the coupling is taken to add to the polaron's mass as α = 2.21 would in a round band. The bands' mixing, which is left out, would make the polaron heavier. By direction and band, the masses run from about 1.4 to 77 or more, so one mass stands for them only roughly. So heavy a carrier, with so short a length, may really be a small polaron, which this model doesn't describe. Another valley at the zone-boundary point k = (0.5, 0, 0.5), 0.07 eV further from the gap, is left out.", "Holes, at Γ: the conductivity mass is 1.9, and α uses ⟨√m⟩² = 2.0. Summed over the polar modes, α is 1.44, and with a mean phonon of 42 meV the length √(ħ/2mω) is 6.7 Å. The polaron is bound by 62.0 meV, and its mass is 2.5.", "With so narrow a calculated gap, ε∞ and a light band's mass can be far off, and the polarons' values with them.", "The remaining notes are on the crystal's structure and ground state.", "Learned potentials relaxed some other structures of this formula and put them higher, and DFT didn't calculate them, so one may still be lower.", "In our tests on compounds of Rh, Ir, Pd, Pt or Au with oxygen or a halogen, so narrow a gap in r²SCAN was typically 45 to 65% narrower than HSE06's, which may itself be too wide."]}, "run_times": {"this_property": ["r²SCAN DFPT Γ-point phonons, permittivity and Born charges with their ground state (20 atoms, 96 k-points, further k-points of its own for the field's response): 2.0 min on 16 vCPUs (AMD EPYC).", "r²SCAN single point with band energies (20 atoms, 96 k-points, bands at 56 k-points): 10 s on 16 vCPUs (AMD EPYC).", "r²SCAN single point with band energies, 3 runs (20 atoms, 96 k-points, bands at 14 k-points): 13 s each on 4 vCPUs (Intel Xeon), summing to 39 s.", "Together these used 37 vCPU-minutes."]}}